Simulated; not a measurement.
{"formula": "Ba2InAlTe5", "space_group": "Cmc2_1", "property": "Bader charges", "method": {"name": "r²SCAN+rVV10, with Bader's analysis of the density", "program": "our DFT code", "known_error": "In our tests on over 100 crystals, our DFT code's and VASP's mean charges of an element differed by 0.01 e in the median, and by about 0.3 e at most, in perchlorates, where our DFT code's match a calculation with all the electrons."}, "notes": ["Sites are numbered by element in the order of the structure's list, and are given only where an element's atoms differ by 0.05 e or more.", "A Bader charge is not an oxidation state: in a salt it's usually smaller, and in an alloy it also counts how the atoms share the space.", "Our own script averages the atoms' charges, and gives any maximum of the density on a bond between two like atoms of a non-metal or metalloid to those atoms.", "The values leave out spin–orbit coupling.", "The remaining notes are on the crystal's structure and ground state.", "Without spin–orbit coupling, a narrow gap in r²SCAN+rVV10 of a compound of Sb, Te, Hg or Tl can be too wide as well as too narrow.", "With spin–orbit coupling a gap in r²SCAN+rVV10 is usually too narrow, so it needn't be nearer the real one than the gap without."], "values": {"mean_charges_e": {"Ba": 1.4, "In": 0.91, "Al": 1.97, "Te": -1.14}, "charges_of_unlike_sites_e": {"Te1": -1.33, "Te2": -0.92, "Te3": -1.06, "Te4": -1.04, "Te5": -1.34}, "mean_basin_volumes_Å3": {"Ba": 28.5, "In": 21.5, "Al": 8.7, "Te": 45.9}}, "structure": {"cell": {"a": 4.383, "b": 21.186, "c": 13.645}, "sites": [["Ba", "4a", 0, 0.1143, 0], ["Ba", "4a", 0, 0.1195, 0.3861], ["In", "4a", 0, 0.2279, 0.6598], ["Al", "4a", 0, 0.4344, 0.2364], ["Te", "4a", 0, 0.043, 0.6301], ["Te", "4a", 0, 0.2813, 0.0152], ["Te", "4a", 0, 0.3153, 0.301], ["Te", "4a", 0, 0.3581, 0.692], ["Te", "4a", 0, 0.4946, 0.4012]], "relaxed_in": "r²SCAN+rVV10", "starting_structure": "a calculated one from the Alexandria database"}, "ground_state": {"method": "r²SCAN+rVV10", "program": "our DFT code", "energy_above_hull_meV_per_atom": 40, "magnetic_order": "none"}, "run_times": {"this_property": ["Our DFT code, r²SCAN+rVV10 single point with Bader charges (18 atoms, 81 k-points): 37 s on 16 vCPUs (AMD EPYC)."]}}